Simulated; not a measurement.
{"formula": "LaGdH2I4", "space_group": "P-6m2", "property": "orbital make-up of the electronic states", "method": {"name": "r²SCAN+rVV10, with Löwdin's projections of the states", "program": "our DFT code", "known_error": "In our tests on 61 crystals, our DFT code and VASP agreed within 0.05 eV on a centre and 1 point on a share nine times in ten, but another choice of orbitals often changes a share by 10 to 60% of itself, and typically moves a centre by 0.1 eV, or by 0.3 for an early metal's d and 0.7 for a metal's p."}, "notes": ["Our DFT code projects the states on free atoms' orbitals, made orthogonal by Löwdin's method, and our own script averages over energy, so counts and shares are approximate.", "A shell's centre is the mean energy of the middle 80% of its filled states, over all its element's atoms, and its marks are the means around their 10% and 90% points. Its count includes its share of the bonds, so a formally empty shell has one too.", "r²SCAN puts Gd's filled 4f states about 3 eV too high, and its empty ones too low.", "The shares of the highest filled and the lowest empty state are means over any states that are degenerate with them. Those within 0.3 eV can differ, since a flatter band nearby can outweigh that state.", "The rest of the states lies in shells that aren't named, such as most elements' outer s, or in no orbital, as between the atoms. Most metals' empty p shells aren't projected on, so their neighbours' counts and shares take in part of that weight.", "The d shells of La and Gd are wide enough to take in part of the neighbours' states, so their weight in the filled states can be too high.", "The f shell of La is empty in the free atom, so its count is mixed in from other states, and its weight in the filled states depends much on the projection.", "These states are calculated without spin–orbit coupling, which would split Gd 4f and I 5p.", "The remaining notes are on the crystal's structure and ground state.", "The gap of a halide in r²SCAN+rVV10 is typically 25 to 35% too narrow, by our tests.", "With spin–orbit coupling a gap in r²SCAN+rVV10 is usually too narrow, so it needn't be nearer the real one than the gap without.", "r²SCAN+rVV10 can choose the wrong magnetic order, or give one to a crystal that really has none."], "caution": "The crystal's structure or ground state is in some doubt; see the notes after the results.", "structure": {"cell": {"a": 4.119, "c": 15.503}, "sites": [["La", "1a", 0, 0, 0], ["Gd", "1b", 0, 0, 0.5], ["H", "1c", "1/3", "2/3", 0], ["H", "1f", "2/3", "1/3", 0.5], ["I", "2h", "1/3", "2/3", 0.3652], ["I", "2i", "2/3", "1/3", 0.1431]], "relaxed_in": "r²SCAN+rVV10", "starting_structure": "a calculated one from the Open Quantum Materials Database"}, "values": {"filled_shells": {"La 5d": {"electrons_per_atom": 2.0, "centre_eV": null, "lower_mark_eV": null, "upper_mark_eV": -0.9}, "La 4f": {"electrons_per_atom": 0.2, "centre_eV": -1.23, "lower_mark_eV": -3.2, "upper_mark_eV": -0.6}, "Gd 5d": {"electrons_per_atom": 2.0, "centre_eV": null, "lower_mark_eV": null, "upper_mark_eV": -0.7}, "Gd 4f": {"electrons_per_atom": 7.1, "centre_eV": -4.33, "lower_mark_eV": -4.4, "upper_mark_eV": -4.3}, "H 1s": {"electrons_per_atom": 1.2, "centre_eV": -2.12, "lower_mark_eV": -3.7, "upper_mark_eV": -0.6}, "I 5p": {"electrons_per_atom": 5.2, "centre_eV": -1.69, "lower_mark_eV": -3.1, "upper_mark_eV": -0.7}}, "shares_within_0.3_eV_of_the_valence_band_top_percent": {"I 5p": 56, "H 1s": 25, "Gd 5d": 13, "Gd 4f": 3, "La 5d": 1, "the rest": 1}, "shares_within_0.3_eV_of_the_conduction_band_bottom_percent": {"Gd 4f": 96, "Gd 5d": 2, "I 5p": 1, "the rest": 1}, "shares_of_the_highest_filled_state_percent": {"I 5p": 60, "H 1s": 26, "Gd 5d": 8, "Gd 4f": 4, "the rest": 1}, "shares_of_the_lowest_empty_state_percent": {"Gd 4f": 93, "Gd 5d": 4, "I 5p": 1, "the rest": 1}}, "ground_state": {"method": "r²SCAN+rVV10", "program": "our DFT code", "energy_above_hull_meV_per_atom": 9, "magnetic_order": "antiferromagnetic"}, "notes_on_the_results": {"notes": ["Part of La 5d lies far down, among the s bands, which pull its lower mark down to −8.3 eV, and can pull its centre too, which comes out at −2.25 eV, so neither is given as a value.", "Part of Gd 5d lies far down, among the s bands, which pull its lower mark down to −8.2 eV, and can pull its centre too, which comes out at −2.11 eV, so neither is given as a value.", "Energies are from the valence-band top, and states are counted down to −12 eV, or −17 for La 5d, Gd 5d and I 5p. A shell may have gaps between its marks, so its centre is a mean and needn't be a level. Weight in a distant band can pull a mark far out, and the centre too.", "The remaining notes are on the crystal's structure and ground state.", "The ground state's band edges weren't searched for again with spin–orbit coupling, so its gap with that may be too wide."]}, "run_times": {"this_property": ["Our DFT code, r²SCAN+rVV10 single point with density of states (32 atoms, 4×4×4 k-mesh, 392-point k-mesh for the density of states, spin-polarised): 18 min on 16 vCPUs (Intel Xeon)."]}}